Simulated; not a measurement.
{"title": "Selective deposition: binding and first reactions of IMe [1,3-dimethylimidazol-2-ylidene] on amorphous Al₂O₃ with 7.2 OH per nm²", "notation": "A star marks what is bound to the surface. ·H marks a molecule or ligand that has taken up a hydrogen.", "series": [{"series": "Selective deposition: IMe [1,3-dimethylimidazol-2-ylidene] on each surface", "what_changes": "the surface"}, {"series": "Selective deposition: each inhibitor on amorphous Al₂O₃ with 7.2 OH per nm²", "what_changes": "the inhibitor"}], "method": {"slab": "The slab was cut from a glass that the learned potential PET-MAD-S 1.6 quenched from the melt, and that r²SCAN+rVV10 relaxed to zero stress. Its lower part is held, and carries three split water molecules. That potential placed the water, and annealed the slab, and r²SCAN+rVV10 then chose among several forms. For this record DFT relaxed all but the 52 held atoms of the slab's 111 (Al₃₆H₁₄O₆₁), in a periodic cell of 10.36 by 10.70 Å at 90° (1.11 nm²) that is 32.5 Å high.", "dft": "Plane-wave PAW DFT, with a cutoff of 540 eV (around which the plane waves fade out), the Γ point alone, Gaussian smearing of 0.01 eV and a dipole correction. Each gas is one molecule in a box, at the same cutoff. Structures were converged on r²SCAN+rVV10's own forces, to 0.03 eV/Å unless a doubt says otherwise, by our optimiser, in which a learned potential only chooses the next point. Each energy is then a single point with a search for lower electronic states, magnetic ones included. The values in HSE06-D3(BJ), optB88-vdW, rev-vdW-DF2 and ωB97M-V are such single points on r²SCAN+rVV10's structures, and not those methods' own minima or saddles.", "search_for_poses": "Poses of the whole molecule were proposed by the learned potential PET-MAD-S 1.6.0 and another learned potential, from 240 starts and by brief heating. DFT relaxed 6 of the lowest. The bound state is the lowest that stayed whole, of those and of the reactions' own starts, and a lower one may exist.", "search_for_reactions": "The sorts of reaction were chosen by rule, from the molecule's groups and the face's sites. Each was searched with the potential PET-MAD (PET-MAD-S 1.6, learned from r²SCAN without spin), with D3(BJ) added, from many docked starts at a few sites of each kind and from the lowest poses, by climbing from half-made bonds and by driving them. A second search with a learned potential proposed further paths. DFT followed the likeliest paths of the likeliest sorts, going by their tops and by how firmly their products are held. A product is its own path's, and a lower one may lie at another site. No barrier was searched for between the gas, the bound state and a path's own start. A lower path, or another reaction altogether, may exist.", "warnings": "The optimiser's points go through the program's interface for dynamics, which can warn of a trajectory's energy whenever the search jumps to an unrelated structure. A real change of electronic state at a given structure shows against its single point, and is then listed as a doubt.", "states": "All of these are r²SCAN+rVV10's, unless a key names another method. An atom's number is its place in the cell, and a bonded neighbour is any atom within about 1.3 times the sum of the covalent radii, which at a saddle can be a mere contact. Energies count from the surface before the step, with any arriving gas far away. An imaginary wavenumber is from DFT's curvature along a direction that the optimiser's model gave, so its size is a lower limit. A slab's gap and edges are those of the whole thin slab at its k-points, surface states and underside included, so they aren't the material's own. Where a molecule has no bound empty level, its LUMO is a state of its box. The dipole is the whole cell's, and is positive where its positive end is on top. Positions are those of the molecule and the atoms that hold it, with the vacuum along +z."}, "known_errors": ["This method's transition states missed our check against measurements: r²SCAN+rVV10 put 18 of 19, mostly of small molecules on silicon and metals, lower against the gas than experiments do, and was off by 0.38 eV on average (76% of their mean size, or 3.7 decades in a rate at 250 °C), and rev-vdW-DF2 by 0.30 eV (59%). A second check judged r²SCAN+rVV10's mean errors by pass marks that we fixed beforehand. Its measurements are mostly of small molecules, and its desorptions mostly of weakly bound ones, near 200 K. The 55 free-energy barriers to desorption from metals were 22% off, mostly too high, which passes, but is no better than guessing one value for all (rev-vdW-DF2 was 30% off, mostly too low, and misses). Without Au and Ag r²SCAN+rVV10's error is 32%, which would miss. The 31 on bare oxides and graphite were 18% off, which passes (rev-vdW-DF2 was 29% off, and misses). The 20 prefactors of desorption were 1.5 decades off, mostly too high, which only just passes, but is no better than guessing one value for all. The 16 free-energy barriers to a first reaction on metals were 26% off, mostly too low, which misses (rev-vdW-DF2 was 26% off, mostly too low, and misses). The 14 free-energy barriers to a layer's decomposition on metals were 51% off, mostly too high, which misses, and is no better than guessing one value for all (rev-vdW-DF2 was 50% off, and misses). The worst was four times too high, in a perfect layer that left its fragments no free site, and 3 more layers gave no value. The 10 chances that a precursor reacts at a collision were 4.2 decades off, too high in 8, which misses, and is no better than guessing one value for all (rev-vdW-DF2 was 4.0 decades off, too high in 8, and misses). About half of those references are our estimates from the dose that saturates a face, whereas the calculation is for its best site. The 12 chances that H₂ or CH₄ reacts at a collision with a metal were 1.6 decades off, too high in 12, which passes (rev-vdW-DF2 was 1.0 decades off, too high in 10, and passes). The 43 full layers' densities were 27% off, which misses. On metals the outcome was right for 42 of 43 molecules that react on heating, and 18 of 27 that leave whole, which misses. Another 5 of its slowest cases hadn't ended. No rate was checked for a precursor of Mo, Ru or Hf, on a native oxide, or for any precursor on a layer.", "In r²SCAN+rVV10, 39 bound states moved by 0.02 eV on average (1% of the binding), and by 0.2 eV at most. The tops of 34 fastest reactions moved by 0.11 eV (11% of the barrier): four were lower by 0.1 to 0.5 eV, and three were higher, the worst by 0.8 and 1.2 eV. Once a slower reaction's top fell by 0.5 eV, which made it the fastest. Both searches share their potentials and their rules for sites, so they can miss the same path.", "Outside the rates, energies are electronic ones, extrapolated to no smearing, with no zero-point, thermal or entropy terms and no spin–orbit coupling. They hold for this slab and coverage, and the slab's size wasn't varied for this case.", "The face is one ideal slab, without steps, defects or impurities other than any that its description names, and it carries one such molecule in each cell.", "These are calculated steps on ideal slabs, and no forecast of whether or where a film grows, even where the methods agree. A rule that we built on such steps called 22 of 50 published cases of selective deposition rightly (44%), where always saying “no selectivity” gets 25.", "The Al₂O₃ slab isn't in its lowest form. The values here count from the slab as it was prepared, unless they say otherwise."], "doubts": ["This is one patch of 1.1 nm² of one glass, whose sites differ from each other and from other patches'."], "binding": {"value": {"quantity": "adsorption energy, which is negative where it binds. With its sign turned it's the barrier to desorption, if none lies in the way of adsorption", "eV": {"r²SCAN+rVV10": -1.89, "HSE06-D3(BJ)": -1.88, "optB88-vdW": -1.99, "rev-vdW-DF2": -1.8, "ωB97M-V": -1.93}, "agreement": "The slab's 5 methods with dispersion agree on the sign, and span 0.19 eV, or 10% of r²SCAN+rVV10's value."}, "relaxed_poses_above_the_lowest_in_r²SCAN+rVV10_eV": "0.00, 0.00, 0.00, 0.11 (it reacted), 0.11 (it reacted), 0.56. These are the relaxations' own energies, before any search for a lower magnetic state.", "held_by": "1 bond between its C and the face's Al", "shortest_distances_Å": {"its C to the face's Al": 2.09}, "states": {"the surface alone": {"bonded_neighbours_Å": {"Al89": "O90 1.82, O81 1.85, O71 1.85, O56 1.88, O78 1.93"}, "bader_charges_e": {"Al89": 2.59}, "gap_eV": {"r²SCAN+rVV10": 4.59, "HSE06-D3(BJ)": 5.68}, "band_edges_from_the_vacuum_eV": {"r²SCAN+rVV10": {"highest_filled": -6.72, "lowest_empty": -2.14}, "HSE06-D3(BJ)": {"highest_filled": -7.6, "lowest_empty": -1.92}}, "dipole_e_Å": -0.24}, "the free molecule": {"bonded_neighbours_Å": {"N113": "C118 1.36, C114 1.38, C112 1.45", "C118": "N116 1.36, N113 1.36"}, "bader_charges_e": {"N113": -1.31, "C118": 0.79}, "homo_lumo_gap_eV": {"r²SCAN+rVV10": 4.89, "HSE06-D3(BJ)": 5.27}}, "the bound molecule": {"bonded_neighbours_Å": {"Al89": "O90 1.84, O71 1.87, O81 1.89, O78 1.99, O56 2.35, C118 2.09", "N113": "C118 1.36, C114 1.37, C112 1.46", "C118": "N116 1.36, N113 1.36, Al89 2.09"}, "bader_charges_e": {"Al89": 2.58, "N113": -1.3, "C118": 0.61, "sum over the atoms from the gas": 0.04}, "gap_eV": {"r²SCAN+rVV10": 4.62, "HSE06-D3(BJ)": 5.61}, "dipole_e_Å": 0.59}}, "vibrations": {"method": "r²SCAN+rVV10, harmonic, with imaginary wavenumbers written as negative", "moving_atoms": "C5H8N2", "zero_point_energy_less_the_reactants_eV": 0.1, "wavenumbers_per_cm": [3283, 3261, 3194, 3139, 3128, 3126, 3041, 3037, 1597, 1521, 1495, 1490, 1481, 1469, 1459, 1423, 1400, 1371, 1343, 1238, 1155, 1148, 1148, 1098, 1095, 1049, 1030, 825, 759, 728, 687, 636, 618, 473, 345, 283, 255, 202, 187, 165, 161, 106, 68, 58, 29]}, "positions_Å": "O56 8.60 5.96 13.50; O71 8.91 6.81 15.94; O78 6.45 7.14 14.91; O81 5.99 4.68 14.94; Al89 7.53 5.60 15.56; O90 8.63 4.13 15.42; C112 9.44 5.27 18.42; N113 7.99 5.23 18.57; C114 7.39 5.05 19.79; C115 6.05 5.12 19.58; N116 5.88 5.34 18.23; C117 4.58 5.52 17.61; C118 7.07 5.41 17.59; H119 9.87 4.47 19.02; H120 9.70 5.11 17.38; H121 9.81 6.24 18.75; H122 7.95 4.87 20.69; H123 5.22 5.03 20.26; H124 4.42 4.77 16.84; H125 3.81 5.42 18.38; H126 4.50 6.52 17.18"}, "reactions": [{"sort": "protonation of its carbene by the face's O–H", "equation": "O–H* + IMe → O* and (IMe·H)*", "reacting_bonds": {"where_the_path's_search_began": "at an OH bonded to two Al, with that group's own hydrogen", "bonds_to_form": ["H101–C118"], "bonds_to_break": ["O100–H101"]}, "outcome": "No barrier was found along this path. DFT followed it downhill to the reacted state. It starts 0.68 eV below the reactants apart, with the gas's nearest atom 2.4 Å from one of the surface's.", "values": [{"quantity": "reaction energy with all the products on the surface, from the reactants apart", "eV": {"r²SCAN+rVV10": -1.79, "HSE06-D3(BJ)": -1.81, "optB88-vdW": -1.97, "rev-vdW-DF2": -1.72, "ωB97M-V": -1.77}, "agreement": "The slab's 5 methods with dispersion agree on the sign, and span 0.25 eV, or 14% of r²SCAN+rVV10's value."}], "states": [{"state": "the path's start", "is": "no minimum, but the point from which DFT's free relaxation began, as the potential's search placed it", "energy_eV": -0.68, "lengths_Å": {"H101–C118": 2.42, "O100–H101": 0.98}}, {"state": "the path's end", "is": "a minimum", "energy_eV": -1.79, "lengths_Å": {"H101–C118": 1.09, "O100–H101": 1.9}, "bonded_neighbours_Å": {"O100": "Al84 1.75, Al75 1.76", "H101": "C118 1.09", "C118": "H101 1.09, N116 1.33, N113 1.33"}, "bader_charges_e": {"O100": -1.68, "H101": 0.27, "C118": 1.04, "sum over the atoms from the gas": 0.59}, "gap_eV": {"r²SCAN+rVV10": 4.48, "HSE06-D3(BJ)": 5.52}, "dipole_e_Å": 0.36, "other_bonds_since_the_reactants": "Al75–O79 parted"}], "positions_Å": {"the path's end": "Al75 8.97 2.49 16.03; Al84 8.09 0.07 15.74; O100 7.60 1.53 16.57; H101 6.07 2.08 17.55; C112 4.01 4.09 17.56; N113 3.95 2.64 17.67; C114 2.80 1.89 17.80; C115 3.20 0.60 17.98; N116 4.58 0.60 17.95; C117 5.45 -0.56 18.15; C118 5.02 1.85 17.75; H119 3.11 4.43 17.06; H120 4.09 4.53 18.56; H121 4.87 4.36 16.96; H122 1.80 2.31 17.70; H123 2.65 -0.32 18.06; H124 5.35 -0.90 19.18; H125 5.16 -1.35 17.47; H126 6.48 -0.24 17.97"}}], "rates": {"about": "Rates are by transition-state theory, from each named method's energies on r²SCAN+rVV10's structures, with a value for each temperature. The spread is the range of the methods' logarithms. rev-vdW-DF2 and optB88-vdW are close kin, so their agreement shows little. Gases are ideal, with their translation, rigid rotation, symmetry number and spin. Calculated vibrations are r²SCAN+rVV10's harmonic ones, of the whole molecule and of the surface's light atoms that it engages. A small imaginary one counts as real, and any under 50 cm⁻¹ is raised to that. Every site is taken to cover 0.2 nm², to match the calculated one, to ignore its neighbours and to trap each molecule that strikes it while it's empty. Desorption follows from that by detailed balance. “At once” marks a constant over kT/h, about 10¹³ s⁻¹, where this theory fails and no spread is given. A reaction's rate is how fast an unreacted site is converted for good, if that were its only reaction. A product can fall back until its by-product leaves, or until a further step uses it up, which is assumed to take a second. Only the time that a site spends unreacted is counted, so a rate can exceed that step's. The rate includes the wait for a molecule, so it can't exceed the collisions, and methods that all reach that limit may still differ on the barrier. Tunnelling, other conformers and a weakly bound molecule's free gliding are left out, so the spread isn't the whole error. These are single steps on an ideal face, and not rates of growth.", "celsius": [150, 250, 350, 450], "gas_pressure_Pa": 10, "log10_collisions_with_a_site_per_second": [4.4, 4.4, 4.3, 4.3], "the_whole_molecule": {"vibrations": "calculated", "entropy_of_adsorption_J_per_mol_K_at_250_C_and_1_bar": -189, "desorption": {"log10_prefactor_per_second_at_250_C": 18.0, "arrhenius_activation_energy_eV_at_250_C": {"r²SCAN+rVV10": 1.74, "rev-vdW-DF2": 1.64, "optB88-vdW": 1.84, "HSE06-D3(BJ)": 1.73, "ωB97M-V": 1.78}, "log10_rate_constant_per_second": {"r²SCAN+rVV10": [-2.8, 1.2, 3.9, 5.8], "rev-vdW-DF2": [-1.6, 2.2, 4.7, 6.5], "optB88-vdW": [-3.9, 0.3, 3.1, 5.2], "HSE06-D3(BJ)": [-2.7, 1.3, 4.0, 5.9], "ωB97M-V": [-3.2, 0.9, 3.6, 5.6], "spread": [2.3, 1.9, 1.6, 1.3]}}, "log10_share_of_sites_taken_if_it_did_not_react": {"r²SCAN+rVV10": [0.0, 0.0, -0.1, -1.5], "rev-vdW-DF2": [0.0, 0.0, -0.5, -2.2], "optB88-vdW": [0.0, 0.0, 0.0, -0.9], "HSE06-D3(BJ)": [0.0, 0.0, -0.2, -1.6], "ωB97M-V": [0.0, 0.0, -0.1, -1.3], "spread": [0.0, 0.0, 0.5, 1.3]}}, "reactions": [{"equation": "O–H* + IMe → O* and (IMe·H)*", "note": "No barrier was found on the path to its product. By r²SCAN+rVV10 at 150 °C its product mostly falls back, so its rate rests on the assumed further step, and would be higher if that is quicker.", "vibrations": "calculated", "log10_rate_of_first_reaching_its_product_per_site_per_second": {"r²SCAN+rVV10": [4.4, 4.4, 4.3, 4.3], "rev-vdW-DF2": [4.4, 4.4, 4.3, 4.3], "optB88-vdW": [4.4, 4.4, 4.3, 4.3], "HSE06-D3(BJ)": [4.4, 4.4, 4.3, 4.3], "ωB97M-V": [4.4, 4.4, 4.3, 4.3], "spread": [0.0, 0.0, 0.0, 0.0]}, "log10_rate_per_site_per_second": {"r²SCAN+rVV10": [-1.5, -1.3, -1.3, -2.6], "rev-vdW-DF2": [-1.1, -1.0, -1.4, -3.0], "optB88-vdW": [-0.5, -0.4, -0.4, -1.3], "HSE06-D3(BJ)": [-1.1, -0.9, -1.0, -2.4], "ωB97M-V": [-2.1, -1.8, -1.6, -2.7], "spread": [1.6, 1.4, 1.2, 1.7]}}]}, "run_times": ["placing of the adsorbate's starts, by geometry alone: 4 s on 4 vCPUs (AMD EPYC).", "relaxations with a learned potential, and not DFT, 2 runs (126 atoms): 3 to 66 s each on one shared H100.", "anneals by molecular dynamics, and relaxations with a learned potential, and not DFT, 3 runs (126 atoms): 28 to 73 s each on one shared H100.", "search for poses with the learned potential PET-MAD-S 1.6.0 and D3 (126 atoms): 2,090 s on 16 vCPUs (AMD EPYC).", "r²SCAN+rVV10 relaxation, with the learned potential PET-MAD choosing the steps, 13 runs (111 to 126 atoms): 35 to 139 s each on 16 vCPUs (AMD EPYC, Intel Xeon).", "r²SCAN+rVV10 single point, with a search for lower electronic states, 11 runs (111 to 126 atoms): 35 to 110 s each on 16 vCPUs (AMD EPYC, Intel Xeon).", "r²SCAN+rVV10 relaxation of a molecule in the DFT code, with the learned potential PET-MAD choosing the steps (15 atoms): 32 s on 8 vCPUs (AMD EPYC).", "r²SCAN+rVV10 single point of a molecule in the DFT code, with a search for lower electronic states (15 atoms): 37 s on 8 vCPUs (AMD EPYC).", "search for the step's paths with the learned potential PET-MAD and D3(BJ) (126 atoms): 2,909 s on 16 vCPUs (AMD EPYC).", "first guesses at the step's saddles with the learned potential PET-MAD and D3(BJ) (126 atoms): 375 s on 16 vCPUs (Intel Xeon).", "searches for saddles and their ends with a learned potential, and not DFT, 3 runs (126 atoms): 12 to 69 s each on one shared H100.", "turning groups about their bonds, with no energies: 2 s on 4 vCPUs (Intel Xeon).", "checks of the proposed structures with the learned potential PET-MAD and D3(BJ) (126 atoms): 237 s on 8 vCPUs (Intel Xeon).", "r²SCAN+rVV10 search for saddles and their ends in the DFT code, with the learned potential PET-MAD choosing the steps, 2 runs (126 atoms): 767 to 988 s each on 32 vCPUs (AMD EPYC).", "rev-vdW-DF2 single point of a molecule in the DFT code, with a search for lower electronic states (15 atoms): 41 s on 8 vCPUs (AMD EPYC).", "optB88-vdW single point of a molecule in the DFT code, with a search for lower electronic states (15 atoms): 36 s on 8 vCPUs (AMD EPYC).", "HSE06-D3(BJ) single point of a molecule in the DFT code, with a search for lower electronic states (15 atoms): 58 s on 8 vCPUs (AMD EPYC).", "ωB97M-V single point of a molecule in the DFT code, with a search for lower electronic states (15 atoms): 120 s on 8 vCPUs (AMD EPYC).", "rev-vdW-DF2 single point, with a search for lower electronic states, 5 runs (111 to 126 atoms): 29 to 97 s each on 16 vCPUs (AMD EPYC, Intel Xeon).", "optB88-vdW single point, with a search for lower electronic states, 5 runs (111 to 126 atoms): 32 to 365 s each on 16 vCPUs (AMD EPYC, Intel Xeon).", "HSE06-D3(BJ) single point, with a search for lower electronic states (111 atoms): 15 s on one H200.", "ωB97M-V single point, with a search for lower electronic states (111 atoms): 27 s on one H200.", "HSE06-D3(BJ) single point, with a search for lower electronic states, 3 runs (126 atoms): 15 to 19 s each on one H100.", "ωB97M-V single point, with a search for lower electronic states, 4 runs (126 atoms): 25 to 29 s each on one H100.", "search for the lowest product with the learned potential PET-MAD and D3(BJ) (126 atoms): 769 s on 16 vCPUs (AMD EPYC).", "r²SCAN+rVV10 search near a path's top in the DFT code, with the learned potential PET-MAD choosing the steps (126 atoms): 331 s on 16 vCPUs (Intel Xeon).", "r²SCAN+rVV10 force constants by finite differences in the DFT code, 6 runs (111 to 126 atoms): 166 to 1,001 s each on 16 vCPUs (AMD EPYC, Intel Xeon).", "r²SCAN+rVV10 force constants by finite differences in the DFT code (15 atoms): 515 s on 8 vCPUs (Intel Xeon).", "HSE06-D3(BJ) single point, with a search for lower electronic states (126 atoms): 406 s on 16 vCPUs (Intel Xeon)."]}